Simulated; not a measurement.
{"formula": "C6H8BrNO", "space_group": "P2_1/c", "property": "orbital make-up of the electronic states", "method": {"name": "r²SCAN+rVV10, with Löwdin's projections of the states", "program": "our DFT code", "known_error": "In our tests on 61 crystals, our DFT code and VASP agreed within 0.05 eV on a centre and 1 point on a share nine times in ten, but another choice of orbitals often changes a share by 10 to 60% of itself, and typically moves a centre by 0.1 eV, or by 0.3 for an early metal's d and 0.7 for a metal's p."}, "notes": ["Our DFT code projects the states on free atoms' orbitals, made orthogonal by Löwdin's method, and our own script averages over energy, so counts and shares are approximate.", "A shell's centre is the mean energy of the middle 80% of its filled states, over all its element's atoms, and its marks are the means around their 10% and 90% points. Its count includes its share of the bonds, so a formally empty shell has one too.", "What a shell has below the lowest energy that is counted, as in the 2s bands of N, O and F, is left out, so its count can be short.", "Energies are from the valence-band top, and states are counted down to −12 eV. A shell may have gaps between its marks, so its centre is a mean and needn't be a level. Weight in a distant band can pull a mark far out, and the centre too.", "The shares of the highest filled and the lowest empty state are means over any states that are degenerate with them. Those within 0.3 eV can differ, since a flatter band nearby can outweigh that state.", "The rest of the states lies in shells that aren't named, such as most elements' outer s, or in no orbital, as between the atoms.", "These states are calculated without spin–orbit coupling, which would split Br 4p.", "The remaining notes are on the crystal's structure and ground state.", "In a crystal of molecules, the gap in r²SCAN+rVV10 was typically 35 to 45% narrower than by G₀W₀ in our tests."], "values": {"filled_shells": {"C 2p": {"electrons_per_atom": 2.8, "centre_eV": -4.81, "lower_mark_eV": -9.7, "upper_mark_eV": -0.8}, "H 1s": {"electrons_per_atom": 0.6, "centre_eV": -6.62, "lower_mark_eV": -9.8, "upper_mark_eV": -3.4}, "O 2p": {"electrons_per_atom": 4.7, "centre_eV": -5.12, "lower_mark_eV": -9.7, "upper_mark_eV": -1.4}, "N 2p": {"electrons_per_atom": 3.9, "centre_eV": -8.14, "lower_mark_eV": -9.8, "upper_mark_eV": -4.9}, "Br 4p": {"electrons_per_atom": 5.7, "centre_eV": -0.97, "lower_mark_eV": -1.4, "upper_mark_eV": -0.6}}, "shares_within_0.3_eV_of_the_valence_band_top_percent": {"C 2p": 71, "O 2p": 18, "Br 4p": 9, "N 2p": 1, "the rest": 1}, "shares_within_0.3_eV_of_the_conduction_band_bottom_percent": {"C 2p": 89, "H 1s": 3, "O 2p": 1, "the rest": 7}, "shares_of_the_highest_filled_state_percent": {"C 2p": 76, "O 2p": 18, "Br 4p": 4, "N 2p": 1, "the rest": 1}, "shares_of_the_lowest_empty_state_percent": {"C 2p": 88, "H 1s": 3, "O 2p": 1, "the rest": 8}}, "structure": {"cell": {"a": 7.408, "b": 6.158, "c": 16.823, "beta": 111.46}, "sites": [["C", "4e", 0.1725, 0.1152, 0.2106], ["C", "4e", 0.1715, 0.1114, 0.2931], ["C", "4e", 0.2451, 0.2019, 0.6847], ["C", "4e", 0.2413, 0.2135, 0.8477], ["C", "4e", 0.3159, 0.0243, 0.7374], ["C", "4e", 0.3122, 0.0311, 0.8196], ["H", "4e", 0.119, 0.5204, 0.6674], ["H", "4e", 0.1171, 0.5304, 0.8152], ["H", "4e", 0.1237, 0.2291, 0.0564], ["H", "4e", 0.2406, 0.2162, 0.912], ["H", "4e", 0.2495, 0.0389, 0.5769], ["H", "4e", 0.3701, 0.2225, 0.0975], ["H", "4e", 0.3693, 0.6186, 0.2153], ["H", "4e", 0.3339, 0.6472, 0.4183], ["O", "4e", 0.3794, 0.646, 0.3699], ["N", "4e", 0.2477, 0.1974, 0.5985], ["Br", "4e", 0.2169, 0.7108, 0.5182]], "relaxed_in": "r²SCAN+rVV10", "starting_structure": "a measured one from the Crystallography Open Database"}, "ground_state": {"method": "r²SCAN+rVV10", "program": "our DFT code", "energy_above_hull_meV_per_atom": 165, "magnetic_order": "none"}, "run_times": {"this_property": ["Our DFT code, r²SCAN+rVV10 single point with density of states (68 atoms, 48 k-points, 288-point k-mesh for the density of states): 3.3 min on 16 vCPUs (Intel Xeon)."]}}